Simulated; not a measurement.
{"formula": "La6As3P2Te", "space_group": "C2/m", "property": "orbital make-up of the electronic states", "method": {"name": "r²SCAN+rVV10, with Löwdin's projections of the states", "program": "our DFT code", "known_error": "In our tests on 61 crystals, our DFT code and VASP agreed within 0.05 eV on a centre and 1 point on a share nine times in ten, but another choice of orbitals often changes a share by 10 to 60% of itself, and typically moves a centre by 0.1 eV, or by 0.3 for an early metal's d and 0.7 for a metal's p."}, "notes": ["Our DFT code projects the states on free atoms' orbitals, made orthogonal by Löwdin's method, and our own script averages over energy, so counts and shares are approximate.", "A shell's centre is the mean energy of the middle 80% of its filled states, over all its element's atoms, and its marks are the means around their 10% and 90% points. Its count includes its share of the bonds, so a formally empty shell has one too.", "Energies are from the Fermi level, and states are counted down to −12 eV, or −17 for La 5d, As 4s, As 4p, P 3p, Te 5s and Te 5p. A shell may have gaps between its marks, so its centre is a mean and needn't be a level. Weight in a distant band can pull a mark far out, and the centre too.", "Densities of states are of both spins, and are converged to about 5%, except beside narrow peaks and in dips. Those at the Fermi level are averaged over about 0.1 eV, so beside a steep edge they take in its tail.", "The rest of the states lies in shells that aren't named, such as most elements' outer s, or in no orbital, as between the atoms. Most metals' empty p shells aren't projected on, so their neighbours' counts and shares take in part of that weight.", "The d shell of La is wide enough to take in part of the neighbours' states, so its weight in the filled states and at the Fermi level can be too high.", "The f shell of La is empty in the free atom, so its count is mixed in from other states, and its weight in the filled states and at the Fermi level depends much on the projection.", "These states are calculated without spin–orbit coupling, which would split Te 5p."], "values": {"filled_shells": {"La 5d": {"electrons_per_atom": 1.9, "centre_eV": null, "lower_mark_eV": null, "upper_mark_eV": -1.2}, "La 4f": {"electrons_per_atom": 0.2, "centre_eV": -1.97, "lower_mark_eV": -5.1, "upper_mark_eV": -1.0}, "As 4s": {"electrons_per_atom": 1.5, "centre_eV": -10.22, "lower_mark_eV": -10.4, "upper_mark_eV": -9.8}, "As 4p": {"electrons_per_atom": 3.8, "centre_eV": -2.19, "lower_mark_eV": -3.2, "upper_mark_eV": -1.5}, "P 3p": {"electrons_per_atom": 3.9, "centre_eV": -2.23, "lower_mark_eV": -3.1, "upper_mark_eV": -1.5}, "Te 5s": {"electrons_per_atom": 1.5, "centre_eV": -11.82, "lower_mark_eV": -11.9, "upper_mark_eV": -11.4}, "Te 5p": {"electrons_per_atom": 4.4, "centre_eV": -3.58, "lower_mark_eV": -4.2, "upper_mark_eV": -2.2}}, "states_at_the_fermi_level_per_eV_per_atom": 0.21, "mean_states_per_eV_per_atom_in_ranges_from_the_fermi_level": {"−1.5 to 0 eV": 0.2, "−0.3 to 0 eV": 0.17, "0 to 0.3 eV": 0.29, "0 to 1.5 eV": 0.54}, "shares_at_the_fermi_level_percent": {"La 5d": 76, "La 4f": 9, "As 4p": 6, "P 3p": 4, "Te 5p": 2, "the rest": 3}, "states_at_the_fermi_level_per_eV_per_atom_of_its_element": {"La 5d": 0.31, "La 4f": 0.036, "As 4s": 0.001, "As 4p": 0.052, "P 3p": 0.049, "Te 5s": 0.001, "Te 5p": 0.042}}, "structure": {"cell": {"a": 19.017, "b": 4.362, "c": 8.764, "beta": 103.14}, "sites": [["La", "4i", 0.1688, 0, 0.0803], ["La", "4i", 0.1733, 0, 0.5922], ["La", "4i", 0.4974, 0, 0.2324], ["As", "2a", 0, 0, 0], ["As", "4i", 0.336, 0, 0.667], ["P", "4i", 0.3329, 0, 0.1663], ["Te", "2c", 0, 0, 0.5]], "relaxed_in": "r²SCAN+rVV10", "starting_structure": "a calculated one from the Alexandria database"}, "ground_state": {"method": "r²SCAN+rVV10", "program": "our DFT code", "energy_above_hull_meV_per_atom": 12, "magnetic_order": "none"}, "notes_on_the_results": {"notes": ["Part of La 5d lies far down, among the s bands, which pull its lower mark down to −8.4 eV, and can pull its centre too, which comes out at −2.83 eV, so neither is given as a value.", "Within 1.5 eV of the Fermi level the density of states, per eV and atom and averaged over about 0.1 eV, is highest (1.02) at the upper end of that range. Within 1.5 eV of the Fermi level it is lowest (0.006) at −0.80 eV."]}, "run_times": {"this_property": ["Our DFT code, r²SCAN+rVV10 single point with density of states (12 atoms, 324 k-points, 2,048-point k-mesh for the density of states): 2.3 min on 16 vCPUs (AMD EPYC)."]}}